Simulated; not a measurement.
{"formula": "C13H10ClNO3S", "space_group": "P-1", "property": "refractive index and optical absorption", "method": {"name": "r²SCAN+rVV10 by independent particles, moved to HSE06's gap, without excitons, local fields, phonons or spin–orbit coupling", "program": "dft", "known_error": "In our tests on three crystals of molecules or rare-gas atoms the refractive index was 6 to 9% too high, partly because their relaxed cells are denser than the measured ones."}, "notes": ["Local fields, which are strong in a molecule or a molecular ion, would lower the index most along its bonds, and can halve the birefringence, though they hardly changed a carbonate's.", "The onsets rest on HSE06's gap, which is too narrow in such crystals, and leave out excitons, which lower a real edge and so take back much of that error, or reverse it. In our two tests, that gap lay 0.3 and 0.4 eV above the measured edge of absorption.", "Coordinates of k are in the reciprocal axes of the conventional cell.", "The remaining notes are on the crystal's structure and ground state.", "In a crystal of molecules, the gap in r²SCAN+rVV10 was typically 35 to 45% narrower than by G₀W₀ in our tests."], "values": {"refractive_index_at_long_wavelengths": 1.8, "electronic_permittivity": 3.23, "refractive_index_at_589_nm": 1.84, "refractive_index_at_589_nm_by_polarisation": {"at 48° from a": 1.73, "at 30° from c": 1.82, "at 60° from c": 1.97}, "birefringence_at_long_wavelengths": 0.211, "birefringence_at_589_nm": 0.233, "abbe_number": 23, "onset_of_direct_absorption_at_1_per_μm_eV": 4.6, "onset_above_band_gap_eV": 0.04, "onset_of_direct_absorption_at_10_per_μm_eV": 4.67, "direct_absorption_at_589_nm_per_μm": 0, "efficiency_of_an_ideal_solar_cell_0.5_μm_thick_by_direct_absorption_percent": 0.0}, "structure": {"cell": {"a": 7.891, "b": 9.135, "c": 9.392, "alpha": 75.23, "beta": 66.5, "gamma": 78.83}, "sites": [["C", "2i", 0.0345, 0.0126, 0.2078], ["C", "2i", 0.0379, 0.1427, 0.2574], ["C", "2i", 0.1029, 0.8173, 0.6081], ["C", "2i", 0.1072, 0.0811, 0.7036], ["C", "2i", 0.1441, 0.5546, 0.1555], ["C", "2i", 0.1675, 0.6492, 0.009], ["C", "2i", 0.2446, 0.0447, 0.5654], ["C", "2i", 0.2446, 0.9115, 0.519], ["C", "2i", 0.2716, 0.546, 0.2258], ["C", "2i", 0.3158, 0.7371, 0.9329], ["C", "2i", 0.392, 0.8751, 0.3707], ["C", "2i", 0.4226, 0.633, 0.1492], ["C", "2i", 0.4424, 0.73, 0.0035], ["H", "2i", 0.0258, 0.4889, 0.2166], ["H", "2i", 0.0666, 0.6557, 0.956], ["H", "2i", 0.1001, 0.716, 0.5693], ["H", "2i", 0.1426, 0.9849, 0.0999], ["H", "2i", 0.1114, 0.181, 0.7438], ["H", "2i", 0.1504, 0.2135, 0.1902], ["H", "2i", 0.354, 0.1175, 0.4927], ["H", "2i", 0.3325, 0.8131, 0.82], ["H", "2i", 0.4175, 0.6495, 0.4927], ["H", "2i", 0.4456, 0.198, 0.0522], ["O", "2i", 0.2723, 0.2748, 0.8805], ["O", "2i", 0.3622, 0.5158, 0.6923], ["O", "2i", 0.4491, 0.9678, 0.2489], ["N", "2i", 0.462, 0.7215, 0.385], ["S", "2i", 0.415, 0.3646, 0.7658], ["Cl", "2i", 0.2349, 0.4279, 0.4092]], "relaxed_in": "r²SCAN+rVV10", "starting_structure": "a measured one from the Crystallography Open Database"}, "ground_state": {"method": "r²SCAN+rVV10", "program": "dft", "energy_above_hull_meV_per_atom": 286, "magnetic_order": "none"}, "notes_on_the_results": {"notes": ["Every transition is moved up by 0.76 eV, which makes the least direct gap 4.58 eV, as in HSE06. The band gap in HSE06 is 4.56 eV, and without phonons nothing is absorbed between the two.", "The transition across r²SCAN+rVV10's least direct gap, at the zone-boundary point k = (0.5, 0.5, 0), is forbidden or nearly so: its Kane energy 2|p|²/m is under 0.01 eV. The first transition at that point whose mean Kane energy is 1 eV or more lies 0.39 eV higher. But absorption is strong just above that gap, so the transition across the least direct gap doesn't describe the edge.", "Some polarisation reaches 1 per μm at 4.59 eV, and at 4.83 eV all of them do, a spread of 0.24 eV. The first polarisation lies at 30° from c and the last at 35° from a, 87° apart.", "Up to 12 eV, the mean ε₂, smoothed by 0.1 eV, has 5 peaks, of which the lowest in energy and the most prominent are 4.6 at 5.4 eV, 4.5 at 5.8 eV, 4.3 at 6.2 eV and 1.3 at 7.0 eV.", "The remaining notes are on the crystal's structure and ground state.", "Its volume ends 6% smaller than in the measured structure from which it began. The calculation leaves out thermal and zero-point expansion."]}, "run_times": {"this_property": ["HSE06 single point with band energies (58 atoms, 12 k-points, bands at 7 k-points): 84 s on 16 vCPUs (Intel Xeon).", "r²SCAN+rVV10 single point with independent-particle optics (58 atoms, 36 k-points, 241 bands, k·p interpolation between the k-points): 79 s on 16 vCPUs (Intel Xeon).", "r²SCAN+rVV10 single point with independent-particle optics (58 atoms, 36 k-points, 1 k-point for the optics, 89 empty bands): 57 s on 16 vCPUs (Intel Xeon).", "Together these used 59 vCPU-minutes."]}}